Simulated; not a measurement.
{"formula": "Cs2KGdAt6", "space_group": "Fm-3m", "property": "refractive index and optical absorption", "method": {"name": "r²SCAN+rVV10 by independent particles, moved to HSE06's gap, without excitons, local fields, phonons or spin–orbit coupling", "program": "dft", "known_error": "We have no test on magnets, and in our tests on 54 other crystals with direct gaps over 1.2 eV, it missed the refractive index measured below the gap by 3% on average."}, "notes": ["In a magnet one shift for all transitions is crude, and those within an ion's own shell, which colour many such crystals, are missing. If p, d or f levels of At form a band edge, spin–orbit coupling mixes them, which can brighten a weak or forbidden transition, though not one that parity forbids. r²SCAN+rVV10 misplaces the f levels of Gd, so the transitions from or to them are unreliable.", "Spin–orbit coupling, which is left out, narrows the band gap by an estimated 0.66 eV, and may move the onsets by as much. A solar cell's efficiency could be far from this one.", "The onsets rest on HSE06's gap, which is too narrow in such halides, and leave out excitons, which lower a real edge and so take back part of that error. In our tests on five, that gap lay from 1.5 eV under the measured edge of absorption to 0.3 above it.", "The remaining notes are on the crystal's structure and ground state.", "Nearly all the compounds of At from which the hull is built are copies of like elements' compounds, so a missing competing phase is likelier than usual.", "Spin–orbit coupling, left out unless a result names it, is strong in At. In our r²SCAN tests it raised four astatides' formation energies by 0.2 eV per At atom, lowered KAtF₄'s by as much, and narrowed the astatides' gaps by up to 0.9 eV.", "The gap in r²SCAN+rVV10 is typically 20 to 30% too narrow, by our tests.", "With spin–orbit coupling a gap in r²SCAN+rVV10 is usually too narrow, so it needn't be nearer the real one than the gap without.", "r²SCAN+rVV10 can choose the wrong magnetic order, or give one to a crystal that really has none."], "caution": "The crystal's structure or ground state is in some doubt; see the notes after the results.", "values": {"refractive_index_at_long_wavelengths": 1.87, "electronic_permittivity": 3.5, "refractive_index_at_589_nm": 1.93, "abbe_number": 20, "onset_of_direct_absorption_at_1_per_μm_eV": 3.7, "onset_above_band_gap_eV": 0.07, "onset_of_direct_absorption_at_10_per_μm_eV": 4.66, "direct_absorption_at_589_nm_per_μm": 0, "efficiency_of_an_ideal_solar_cell_0.5_μm_thick_by_direct_absorption_percent": 0.5}, "structure": {"cell": {"a": 12.874}, "sites": [["Cs", "8c", 0.25, 0.25, 0.25], ["K", "4a", 0, 0, 0], ["Gd", "4b", 0.5, 0.5, 0.5], ["At", "24e", 0.259, 0, 0]], "relaxed_in": "r²SCAN+rVV10", "starting_structure": "a guess, made by putting other elements into another crystal's structure, with its cell estimated from like compounds, by learned potentials and a fit to DFT's volumes"}, "ground_state": {"method": "r²SCAN+rVV10", "program": "dft", "energy_above_hull_meV_per_atom": 59, "magnetic_order": "ferromagnetic", "kind_of_order_is_decided_in_this_method": false}, "notes_on_the_results": {"notes": ["Every transition is moved up by 1.23 eV, which makes the least direct gap 3.63 eV, as in HSE06. That is also its band gap.", "The transition across r²SCAN+rVV10's least direct gap, at Γ, is forbidden or nearly so: its Kane energy 2|p|²/m is under 0.01 eV. The first transition at that point whose mean Kane energy is 1 eV or more lies 0.91 eV higher.", "Up to 11 eV, the mean ε₂, smoothed by 0.1 eV, has peaks of 0.28 at 3.9 eV, 3.6 at 5.7 eV, 5.3 at 7.1 eV and 5.3 at 7.9 eV.", "The remaining notes are on the crystal's structure and ground state.", "The magnetic order is undecided, since the lowest states are too close to rank with confidence. The spins lie 9.1 Å or more apart and hardly couple, so they would be paramagnetic at all but the lowest temperatures."]}, "run_times": {"this_property": ["HSE06 single point with band energies (10 atoms, 16 k-points, bands at 2 k-points, spin-polarised): 93 s on 16 vCPUs (Intel Xeon).", "r²SCAN+rVV10 single point with independent-particle optics, 2 runs (10 atoms, 4×4×4 k-mesh, spin-polarised): 3.6 min (1 k-point for the optics, 38 empty bands) and 25 min (98 empty bands, k·p interpolation between the k-points) on 4 vCPUs (Intel Xeon).", "Together these used 2.3 vCPU-hours."]}}